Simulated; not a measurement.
{"formula": "CuCoAs2O7", "space_group": "P1", "property": "magnetic ground state among collinear orders", "method": {"name": "r²SCAN+U (U = 2.3 eV on Co)", "program": "dft", "known_error": "On oxides and halides with a U in our tests, it told rightly whether a magnet has a net moment or is an antiferromagnet in 158 of 184, missed measured ordered moments by 0.3 μB on average, and gave an order to 10 of 11 that really have none. Its competing phases and elements may have used one too. Put on one zero, their energies agreed within 0.13 meV per atom in nine of ten, but about one magnetic run in fifty ended in another state."}, "notes": ["The moments are spins alone, and a site's is that within a sphere whose radius is about 0.4 of its atom's shortest bond.", "A label such as O1 counts that element's sites, in the structure's order.", "r²SCAN binds monovalent Cu in oxides too weakly against divalent Cu and the metal, by about 0.1 eV for each Cu atom in our test against measurement. So it makes Cu₂O unstable against CuO and Cu, though the real one is stable."], "caution": "Some of these results are doubtful; see the notes after them.", "structure": {"cell": {"a": 4.807, "b": 5.418, "c": 5.405, "alpha": 103.19, "beta": 98.29, "gamma": 100.97}, "sites": [["Cu", "1a", 0, 0, 0], ["Co", "1a", 0.0714, 0.59, 0.3518], ["As", "1a", 0.4813, 0.4736, 0.8858], ["As", "1a", 0.6785, 0.0249, 0.4668], ["O", "1a", 0.259, 0.3424, 0.0609], ["O", "1a", 0.3346, 0.6129, 0.6798], ["O", "1a", 0.3526, 0.8834, 0.2835], ["O", "1a", 0.6282, 0.2144, 0.7563], ["O", "1a", 0.7917, 0.6816, 0.0722], ["O", "1a", 0.8652, 0.2112, 0.308], ["O", "1a", 0.8962, 0.861, 0.6084]], "relaxed_in": "r²SCAN+U (U = 2.3 eV on Co)", "starting_structure": "a calculated one from the Open Quantum Materials Database"}, "values": {"magnetic_order": "antiferromagnetic", "kind_of_order_is_decided_in_this_method": true, "net_moment_μB_per_formula_unit": 0.0, "site_moments_μB": {"Cu": [0.69, -0.69], "Co": [2.57, -2.57], "O1": [0.03, -0.03], "O5": [0.04, -0.04], "O6": [0.03, -0.03]}, "list_of_orders": [{"order": "the ground state's order (spins opposed in all of the Co–Cu pairs at 3.24 Å, all at 3.28 Å, all at 3.80 Å and all of the Cu–Cu pairs at 4.82 Å)", "energy_meV_per_magnetic_atom": -18.2}, {"order": "Co opposed to Cu (spins opposed in all of the Co–Cu pairs at 3.24 Å, all at 3.28 Å, all at 3.80 Å and none of the Cu–Cu pairs at 4.82 Å)", "energy_meV_per_magnetic_atom": -15.3}, {"order": "spins opposed in all of the Co–Cu pairs at 3.24 Å, all at 3.28 Å, none at 3.80 Å and all of the Cu–Cu pairs at 4.82 Å", "energy_meV_per_magnetic_atom": -13.1}, {"order": "parallel spins", "energy_meV_per_magnetic_atom": 0}]}, "ground_state": {"method": "r²SCAN+U", "program": "dft", "energy_above_hull_meV_per_atom": 34}, "notes_on_the_results": {"notes": ["By their coarse meshes of k-points, the list's energies can be several meV off.", "The crystal's relaxation moved far from the starting structure.", "Spins are opposed in all of the Co–Cu pairs at 3.25 Å and in all at 3.27 Å. The spins form alternating (1 −2 0) layers, 2.5 Å apart.", "This is the lowest state found from 17 collinear starts. The list's distances and energies, per Cu or Co atom, are from rougher runs with fewer k-points, on the structure relaxed from parallel spins. With the two compared states relaxed and with the full k-points, this state lies 18.8 meV per Cu or Co atom below parallel spins. The list leaves out further states, from −12.9 up.", "The electrons with a U may settle in several states, and this is the lowest that a search found in this cell.", "The crystal has moments on Cu, which has no U, and in our tests on such compounds the gap in r²SCAN+U was typically a third of HSE06's."]}}